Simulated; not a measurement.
{"material": "amorphous SiO₂/largely crystalline HfO₂ with an oxide layer of 75% Ge and 25% Ca", "family": "dipole layers between amorphous silica and largely crystalline hafnia", "design": {"dopant": "Ge", "codopant": "Ca", "share": 25}, "added_cations_1e14_per_cm2": {"Ca": 1.81, "Ge": 5.44}, "method": "Learned potentials made this structure. NEP89 quenched the two films, and PET-MAD relaxed them, and then, with every mass set to 25 u, melted the middle of the stack at 5000 K, held it at 3200 K for 4.5 ps, cooled it to 1400 K in 9 ps and then to 100 K, and relaxed it. r²SCAN at 500 eV (PAW, Γ point, dipole correction) then relaxed it for up to 12 steps, towards 0.12 eV/Å. Atoms tagged 0 stayed where the potentials put them, and those tagged 2 moved as one body. The undoped stacks' and crystalline oxides' values were calculated beforehand in the DFT code, with the same PAW files. A threshold shift is the vacuum step of a blank, which is the same stack with a layer of HfO₂, less this stack's.", "check_against_measurements": "This method missed its check: for six elements, differences between mean shifts were 0.32 V off, where 0.25 was allowed and predicting no change gives 0.44. That supports a large change's direction, and not its size. The other quantities are unchecked. No measured shift was compared for Ca. No measured shift was compared for Ge.", "limits": "There is no silicon channel, gate metal or fixed charge, and the layer was put at the interface by hand. The potentials have no explicit long-range electrostatics. PET-MAD's energies favour large dipoles more than r²SCAN's do, so it probably exaggerates differences between layers. The slab's free faces can set its gap. The melt's height is fixed by an assumed volume for each oxide, which the added thickness mostly repeats.", "note": "This is one small glass. Its step scatters from glass to glass by 0.6 to 1.2 V, depending on the layer, so only the mean of many is a prediction. A state's shares are as the DFT code divides it among the atoms, and another division would give other shares.", "zero_of_the_shifts": "The blank only adds HfO₂ to HfO₂, which should shift nothing, yet its vacuum step lies 0.26 ± 0.05 V from that of the stack with no layer, for an unknown cause. So the zero of these shifts is unsure by about that much, and those from the blank were mostly more negative than the measured ones. This layer's mean shift is negative from the blank and positive from the stack with no layer, so the calculation doesn't show which way it moves a threshold.", "threshold_shift_of_all_cells_V": {"mean": -0.26, "standard_error": 0.087, "cells": 128, "mean_from_the_stack_with_no_layer": 0.005}, "r2SCAN": {"vacuum_step_hafnia_less_silica_eV": -3.237, "slab_gap_eV": 2.482, "highest_filled_state_shares": {"Si": 0.04, "O": 0.94, "Hf": 0.0, "Ge": 0.0, "Ca": 0.02}, "lowest_empty_state_shares": {"Si": 0.0, "O": 0.47, "Hf": 0.38, "Ge": 0.14, "Ca": 0.0}, "threshold_shift_V": 1.711, "largest_force_left_eV_per_angstrom": 0.051, "dopants": {"Ca": {"effective_coordination_number": 3.53, "oxygen_bond_angstrom": 2.245, "share_of_its_oxygens_on_Si": 0.44, "share_of_its_oxygens_on_Hf": 0.44}, "Ge": {"effective_coordination_number": 4.09, "oxygen_bond_angstrom": 1.771, "share_of_its_oxygens_on_Si": 0.39, "share_of_its_oxygens_on_Hf": 0.48}}, "Si_O_Si_bridges": 41, "oxygens_on_one_Si": 14, "O_O_bonds": 0}, "structure_from_the_learned_potentials": {"cell_angstrom": [10.5, 10.5, 29.0], "elements": "Si Si O O Si O Si O Si Si O O O O O O Si O O Si O O Si O O O O O Si O O O O Si O O Si Si O O Si O Si Si O O Si Si O O O O O O Si O O O O O O O Si O O Si O Si Si O O Si O O O Hf Hf O Hf Hf O Hf Hf O O O O O O Hf O O O O O O O O O Hf Hf O O O Hf Hf O O O Hf O O O O Hf O Hf O O Hf Hf O Hf Hf Hf Hf O O O O O Hf O Hf O O O O O Hf O O O Hf O O O Ge Ge O Ge Ca O O O O Ge Ca O O O Ge O O O Ge", "tags": "1010111100011110001000011011000000011001111000111010100111000110000100011122122211121221221112212221211211121222212111221211212111222211212111221111111111111111111111", "positions_angstrom": [[10.375, 5.671, 15.065], [3.743, 7.962, 6.247], [7.727, 8.984, 12.132], [6.683, 7.696, 8.142], [7.296, 5.836, 14.863], [1.297, 7.925, 9.511], [6.174, 9.461, 12.031], [2.708, 5.62, 9.35], [7.82, 4.75, 7.3], [2.595, 2.684, 7.576], [5.491, 1.182, 6.413], [3.655, 3.311, 12.625], [0.109, 0.876, 15.363], [5.999, 0.28, 12.973], [5.783, 9.826, 10.5], [7.615, 5.301, 8.818], [2.109, 6.927, 8.556], [10.08, 1.79, 8.412], [6.309, 6.62, 10.652], [6.416, 6.373, 9.026], [4.412, 10.348, 8.375], [3.906, 3.559, 7.895], [4.159, 0.345, 6.839], [8.185, 0.879, 11.293], [5.37, 8.16, 12.561], [9.396, 4.462, 7.136], [6.196, 2.891, 11.983], [4.354, 1.466, 10.675], [6.806, 7.455, 6.53], [1.114, 6.364, 7.424], [6.284, 1.548, 8.91], [2.072, 2.208, 9.012], [2.573, 7.153, 5.394], [4.028, 4.717, 9.016], [5.128, 5.672, 8.363], [0.165, 3.093, 10.682], [10.137, 7.929, 9.642], [6.64, 1.864, 7.344], [7.368, 5.939, 6.274], [4.926, 5.597, 12.677], [1.112, 10.341, 12.224], [0.857, 5.93, 16.316], [8.927, 9.948, 11.616], [9.496, 8.738, 6.602], [3.752, 9.564, 5.947], [1.523, 3.654, 6.903], [4.668, 2.874, 11.411], [0.64, 1.905, 9.76], [4.581, 4.084, 10.364], [0.493, 5.216, 5.207], [7.214, 6.417, 13.345], [6.892, 3.44, 7.067], [10.334, 4.104, 14.585], [9.544, 8.254, 8.163], [1.056, 6.641, 5.832], [9.759, 6.614, 10.418], [9.634, 9.304, 10.356], [1.07, 0.59, 10.761], [3.296, 7.754, 7.811], [2.926, 1.389, 6.686], [8.011, 1.134, 6.947], [2.973, 4.283, 18.024], [3.675, 4.81, 13.289], [10.473, 7.84, 5.65], [5.292, 7.533, 5.914], [9.605, 1.288, 6.918], [10.063, 10.273, 6.537], [5.199, 0.546, 9.61], [0.107, 3.94, 6.199], [7.954, 8.522, 6.06], [10.096, 2.412, 5.81], [6.013, 6.683, 12.247], [3.184, 2.435, 19.849], [8.54, 2.21, 19.702], [1.863, 4.141, 21.976], [8.583, 0.64, 23.358], [7.151, 2.643, 18.346], [4.581, 7.646, 21.783], [3.336, 0.642, 23.368], [5.997, 2.392, 22.258], [3.177, 9.578, 19.726], [6.738, 6.052, 18.08], [1.955, 2.403, 18.153], [9.834, 4.144, 21.772], [0.52, 2.274, 20.034], [9.832, 0.643, 21.776], [4.632, 2.395, 23.734], [5.689, 9.411, 20.102], [4.582, 0.646, 21.78], [0.75, 5.892, 22.258], [3.957, 4.598, 14.924], [5.564, 7.723, 18.169], [6.237, 0.848, 18.527], [9.831, 7.643, 21.773], [1.862, 7.644, 21.978], [3.227, 10.396, 15.483], [9.88, 2.395, 23.732], [7.44, 9.393, 23.782], [7.439, 5.888, 23.787], [7.054, 9.464, 18.412], [5.997, 9.392, 22.26], [5.67, 4.145, 17.526], [2.881, 7.851, 17.978], [2.189, 2.392, 23.793], [9.616, 7.783, 19.706], [9.738, 0.503, 19.511], [5.353, 2.066, 15.706], [2.19, 9.393, 23.792], [0.522, 9.347, 20.169], [3.334, 7.642, 23.37], [7.112, 0.642, 21.966], [4.582, 4.15, 21.782], [1.862, 0.642, 21.98], [3.738, 1.126, 17.841], [0.749, 2.392, 22.261], [5.7, 2.684, 20.06], [4.237, 7.729, 19.654], [0.163, 5.868, 19.936], [9.881, 9.388, 23.732], [8.586, 7.638, 23.359], [9.759, 3.917, 19.67], [7.438, 2.39, 23.781], [4.551, 0.808, 19.691], [1.555, 5.872, 18.171], [0.748, 9.391, 22.261], [9.421, 2.429, 15.206], [7.112, 4.142, 21.968], [1.092, 0.339, 18.233], [8.338, 2.667, 16.802], [2.133, 2.333, 16.115], [7.108, 7.64, 21.974], [3.334, 4.142, 23.369], [9.881, 5.889, 23.729], [8.585, 4.139, 23.357], [8.017, 4.607, 18.835], [8.117, 7.456, 18.403], [4.632, 5.893, 23.744], [8.44, 9.416, 20.074], [2.189, 5.893, 23.789], [4.207, 4.239, 19.657], [5.683, 5.823, 19.912], [6.777, 4.273, 14.886], [4.634, 9.395, 23.738], [5.995, 5.89, 22.265], [8.159, 2.006, 13.842], [1.912, 0.802, 13.291], [2.341, 5.646, 12.808], [7.156, 1.565, 12.539], [1.834, 0.967, 15.046], [8.8, 5.977, 15.445], [1.837, 7.36, 13.417], [4.437, 7.986, 16.038], [3.066, 6.014, 19.832], [0.501, 7.869, 18.263], [0.22, 6.666, 13.789], [2.903, 7.591, 14.678], [4.578, 0.628, 16.363], [0.23, 5.041, 11.532], [5.699, 9.815, 16.588], [8.675, 0.019, 17.899], [0.499, 3.976, 18.124], [1.729, 9.202, 18.672], [6.365, 6.498, 16.04], [10.063, 10.193, 12.743], [1.705, 8.771, 12.323], [5.308, 3.81, 15.735]]}, "structure_after_r2SCAN": {"cell_angstrom": [10.5, 10.5, 29.0], "elements": "Si Si O O Si O Si O Si Si O O O O O O Si O O Si O O Si O O O O O Si O O O O Si O O Si Si O O Si O Si Si O O Si Si O O O O O O Si O O O O O O O Si O O Si O Si Si O O Si O O O Hf Hf O Hf Hf O Hf Hf O O O O O O Hf O O O O O O O O O Hf Hf O O O Hf Hf O O O Hf O O O O Hf O Hf O O Hf Hf O Hf Hf Hf Hf O O O O O Hf O Hf O O O O O Hf O O O Hf O O O Ge Ge O Ge Ca O O O O Ge Ca O O O Ge O O O Ge", "tags": "1010111100011110001000011011000000011001111000111010100111000110000100011122122211121221221112212221211211121222212111221211212111222211212111221111111111111111111111", "positions_angstrom": [[10.3, 5.921, 14.776], [3.743, 7.962, 6.247], [7.708, 9.083, 12.198], [6.683, 7.696, 8.142], [7.287, 6.046, 14.642], [1.276, 7.901, 9.523], [6.161, 9.547, 12.058], [2.71, 5.619, 9.348], [7.82, 4.75, 7.3], [2.595, 2.684, 7.576], [5.491, 1.182, 6.413], [3.594, 3.414, 12.579], [0.102, 1.02, 15.136], [5.97, 0.355, 13.014], [5.773, 9.877, 10.529], [7.615, 5.301, 8.818], [2.109, 6.927, 8.556], [10.08, 1.79, 8.412], [6.26, 6.747, 10.596], [6.416, 6.373, 9.026], [4.412, 10.348, 8.375], [3.906, 3.559, 7.895], [4.159, 0.345, 6.839], [8.165, 0.938, 11.298], [5.346, 8.25, 12.608], [9.396, 4.462, 7.136], [6.141, 2.937, 12.013], [4.334, 1.494, 10.674], [6.806, 7.455, 6.53], [1.114, 6.364, 7.424], [6.284, 1.548, 8.91], [2.072, 2.208, 9.012], [2.573, 7.153, 5.394], [4.028, 4.717, 9.016], [5.128, 5.672, 8.363], [0.152, 3.067, 10.696], [10.113, 7.93, 9.637], [6.64, 1.864, 7.344], [7.368, 5.939, 6.274], [4.87, 5.714, 12.589], [1.101, 10.415, 12.072], [0.814, 6.235, 15.977], [8.911, 9.997, 11.604], [9.496, 8.738, 6.602], [3.752, 9.564, 5.947], [1.523, 3.654, 6.903], [4.632, 2.907, 11.402], [0.623, 1.927, 9.714], [4.604, 4.114, 10.362], [0.493, 5.216, 5.207], [7.257, 6.506, 13.106], [6.892, 3.44, 7.067], [10.27, 4.372, 14.237], [9.544, 8.254, 8.163], [1.056, 6.641, 5.832], [9.693, 6.626, 10.405], [9.569, 9.291, 10.357], [1.011, 0.56, 10.597], [3.296, 7.754, 7.811], [2.926, 1.389, 6.686], [8.011, 1.134, 6.947], [2.949, 4.695, 17.622], [3.58, 4.952, 13.14], [10.473, 7.84, 5.65], [5.292, 7.533, 5.914], [9.605, 1.288, 6.918], [10.063, 10.273, 6.537], [5.183, 0.57, 9.604], [0.107, 3.94, 6.199], [7.954, 8.522, 6.06], [10.096, 2.412, 5.81], [5.961, 6.786, 12.157], [3.162, 2.874, 19.467], [8.51, 2.638, 19.388], [1.818, 4.59, 21.571], [8.537, 1.088, 22.953], [7.157, 3.035, 18.006], [4.536, 8.094, 21.378], [3.291, 1.091, 22.963], [5.952, 2.84, 21.853], [3.148, 10.023, 19.306], [6.708, 6.468, 17.737], [1.915, 2.843, 17.78], [9.788, 4.593, 21.367], [0.49, 2.712, 19.645], [9.787, 1.092, 21.371], [4.587, 2.844, 23.329], [5.658, 9.83, 19.7], [4.536, 1.094, 21.375], [0.704, 6.341, 21.853], [3.833, 4.862, 14.785], [5.5, 8.114, 17.761], [6.206, 1.268, 18.155], [9.786, 8.092, 21.368], [1.817, 8.093, 21.573], [3.224, 10.674, 15.246], [9.835, 2.843, 23.327], [7.395, 9.842, 23.377], [7.394, 6.336, 23.382], [7.029, 9.881, 18.014], [5.952, 9.841, 21.855], [5.6, 4.5, 17.283], [2.823, 8.261, 17.619], [2.144, 2.841, 23.388], [9.591, 8.22, 19.29], [9.712, 0.945, 19.123], [5.357, 2.39, 15.383], [2.145, 9.841, 23.388], [0.503, 9.773, 19.769], [3.289, 8.091, 22.965], [7.066, 1.09, 21.561], [4.537, 4.598, 21.377], [1.816, 1.091, 21.575], [3.725, 1.583, 17.462], [0.704, 2.84, 21.856], [5.682, 3.092, 19.703], [4.201, 8.155, 19.251], [0.139, 6.318, 19.534], [9.836, 9.837, 23.327], [8.54, 8.087, 22.954], [9.722, 4.358, 19.273], [7.393, 2.838, 23.376], [4.517, 1.238, 19.299], [1.55, 6.3, 17.786], [0.703, 9.84, 21.856], [9.509, 2.657, 14.996], [7.067, 4.591, 21.563], [1.069, 0.785, 17.869], [8.505, 3.084, 16.598], [1.998, 2.661, 15.738], [7.063, 8.089, 21.569], [3.289, 4.59, 22.964], [9.835, 6.338, 23.324], [8.54, 4.588, 22.952], [7.973, 5.032, 18.494], [8.064, 7.89, 18.032], [4.586, 6.342, 23.339], [8.428, 9.859, 19.68], [2.143, 6.341, 23.384], [4.204, 4.652, 19.24], [5.663, 6.276, 19.563], [6.739, 4.513, 14.733], [4.588, 9.843, 23.334], [5.949, 6.338, 21.86], [8.119, 2.13, 13.826], [1.919, 0.952, 13.05], [2.268, 5.789, 12.648], [7.13, 1.626, 12.534], [1.801, 1.188, 14.777], [8.762, 6.206, 15.277], [1.776, 7.504, 13.222], [4.488, 8.377, 15.535], [3.058, 6.421, 19.434], [0.439, 8.335, 17.826], [0.115, 6.914, 13.512], [2.766, 7.761, 14.542], [4.583, 0.975, 16.038], [0.111, 5.033, 11.492], [5.729, 10.191, 16.25], [8.638, 0.468, 17.515], [0.484, 4.396, 17.764], [1.691, 9.633, 18.259], [6.32, 6.815, 15.712], [10.089, 10.257, 12.684], [1.752, 8.893, 12.139], [5.226, 4.12, 15.509]]}, "run_times": ["melt and quench of 2 cells with the learned potential PET-MAD, 64 runs (166 atoms): 2,285 to 4,811 s each on 4 vCPUs (AMD EPYC, Intel Xeon).", "r²SCAN relaxation, 128 runs (166 atoms): 95 to 694 s each on 16 vCPUs (AMD EPYC, Intel Xeon).", "HSE06 single point, 4 runs (166 atoms): 393 to 558 s each on 16 vCPUs (AMD EPYC)."]}